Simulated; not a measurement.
{"formula": "GaAl2N3", "space_group": "Cc", "property": "point defect", "of": {"defect": "Mg on Ga's site"}, "method": {"name": "HSE06 supercell at one k-point, with the atoms held where r²SCAN left them after a search in PBEsol, and corrected for its size", "program": "VASP 6.6.1, with our DFT code for the band gap and the permittivities, and pydefect 0.10.1 for the correction", "known_error": "Only two deep acceptors' levels were checked, which were 0.06 and 0.13 eV deeper than measured; it binds localised holes less deeply than our study in r²SCAN, by up to 2 eV in the widest gaps."}, "notes": ["Charges from +1 to −1 were calculated, in a supercell of 96 atoms whose images lie 10.8 Å apart. There, at one mean-value k-point, away from Γ, VASP relaxed nine defect structures with PBEsol, and then, with r²SCAN, the best at each charge that the defect held. A relaxation stops, often at its first step in the second functional, once it is predicted to gain under 4 meV more in the first or 8 meV in the second, and that gain is counted. One that runs out of steps may have up to 50 meV left. The size correction (after Kumagai and Oba) uses a static permittivity of 8.5 to 8.6 by axis.", "Only the nearest neighbours are listed, so longer bonds may be left out.", "The remaining notes are on the crystal's structure and ground state.", "The gap in r²SCAN is typically 20 to 30% too narrow, by our tests."], "caution": "Some of these results are doubtful; see the notes after them.", "structure": {"cell": {"a": 5.403, "b": 9.359, "c": 5.404, "beta": 109.48}, "sites": [["Ga", "4a", 0, 0.0844, 0], ["Al", "4a", 0, 0.2512, 0.4998], ["Al", "4a", 0.4993, 0.0831, 0.4998], ["N", "4a", 0.3692, 0.4123, 0.118], ["N", "4a", 0.3716, 0.245, 0.6281], ["N", "4a", 0.3837, 0.083, 0.1286]], "relaxed_in": "r²SCAN", "starting_structure": "a calculated one from the Alexandria database"}, "values": {"host_band_gap_eV": 4.57, "stable_charges": [0, -1], "further_charges_may_be_stable": true, "transition_levels": [{"charges": "0/-1", "above_valence_band_eV": 0.64, "below_conduction_band_eV": 3.93}]}, "ground_state": {"method": "r²SCAN", "program": "our DFT code", "energy_above_hull_meV_per_atom": 18, "magnetic_order": "none"}, "notes_on_the_results": {"notes": ["VASP then ran HSE06 on two of the defect's structures and on the perfect cell, with the atoms held. Those are the states that were stable in r²SCAN or might become so, and the hybrid hasn't tested any other charge. The valence-band top is the perfect cell's highest level, moved by r²SCAN's step from its k-point to the true top, and the gap of 4.6 eV is HSE06's by our DFT code.", "As the Fermi level rises through the gap, the defect's charge goes from 0 to −1. (0/−1) lies 0.64 eV above the valence-band top and 3.93 eV below the conduction-band bottom. No positive state was found to be stable in the gap (but no starting structure put a second hole into the first one's distortion).", "Counting from the valence-band top, the study from r²SCAN's energies, in the same gap, has (0/−1) at 0.99 eV. That study's energy at a charge of 0 isn't plain r²SCAN's, whose self-interaction tends to spread a carrier. The trapped hole's energy is taken from its orbital, as calculated in the same structure without that carrier.", "At a charge of −1, it has 4 N at 2.03 Å, where Ga had 4 N at 1.95 Å. At a charge of 0, with one unpaired electron and 58% of the atoms' spin on one N, it has 4 N at 2.01 to 2.17 Å, where Ga had 4 N at 1.95 Å.", "With self-interaction taken out, the study in r²SCAN traps a hole 0.99 eV from the valence-band top, at a charge of 0. Methods can differ by half an eV or more on such a carrier, even on one structure.", "HSE06 often makes so wide a gap too narrow, by a few tenths of an eV or, in the widest, by over 2 eV, so levels may lie further from one edge or both than is given, and one just inside the true gap may be missed.", "The remaining notes are on the crystal's structure and ground state.", "Another structure of this formula, one from the Materials Project in space group Cm, lies 12 meV per atom below the crystal."]}, "run_times": {"this_property": ["Our DFT code, r²SCAN single point (12 atoms, 80 k-points): 8 s on 4 vCPUs (AMD EPYC).", "Our DFT code, HSE06 single point with band energies (12 atoms, 36 k-points, bands at 1 k-point): 21 s on 16 vCPUs (AMD EPYC).", "Our DFT code, r²SCAN single point with band energies (12 atoms, 135 k-points, bands at 4 k-points): 12 s on 4 vCPUs (AMD EPYC).", "Our DFT code, r²SCAN DFPT Γ-point phonons, permittivity and Born charges with their ground state (12 atoms, 80 k-points, further k-points of its own for the field's response): 26 s on 16 vCPUs (AMD EPYC).", "pydefect, finite-size charge corrections, 13 runs: 2 to 4 s each on 4 vCPUs (AMD EPYC), summing to 36 s.", "Its runs, timed or not, include those on the perfect crystal, and the semilocal search for the defect's structures."]}}